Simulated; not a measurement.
{"formula": "Cr2HfS4", "space_group": "C2/m", "property": "orbital make-up of the electronic states", "method": {"name": "r²SCAN, with Löwdin's projections of the states", "program": "our DFT code", "known_error": "In our tests on 61 crystals, our DFT code and VASP agreed within 0.05 eV on a centre and 1 point on a share nine times in ten, but another choice of orbitals often changes a share by 10 to 60% of itself, and typically moves a centre by 0.1 eV, or by 0.3 for an early metal's d and 0.7 for a metal's p."}, "notes": ["Our DFT code projects the states on free atoms' orbitals, made orthogonal by Löwdin's method, and our own script averages over energy, so counts and shares are approximate.", "A shell's centre is the mean energy of the middle 80% of its filled states, over all its element's atoms, and its marks are the means around their 10% and 90% points. Its count includes its share of the bonds, so a formally empty shell has one too.", "Energies are from the Fermi level, and states are counted down to −17 eV. A shell may have gaps between its marks, so its centre is a mean and needn't be a level. Weight in a distant band can pull a mark far out, and the centre too.", "Densities of states are of both spins, and are converged to about 5%, except beside narrow peaks and in dips. Those at the Fermi level are averaged over about 0.1 eV, so beside a steep edge they take in its tail.", "The rest of the states lies in shells that aren't named, such as most elements' outer s, or in no orbital, as between the atoms. Most metals' empty p shells aren't projected on, so their neighbours' counts and shares take in part of that weight.", "These states are calculated without spin–orbit coupling, which would split Hf 5d.", "The remaining notes are on the crystal's structure and ground state.", "Without a U, r²SCAN can turn an insulating sulfide or selenide with moments into a metal, as r²SCAN did GaV₄S₈ in our tests, though most such metals had no gap in HSE06 either.", "r²SCAN can give a metal moments that are too large, or that the real one lacks, and can choose the wrong order.", "r²SCAN puts the magnetic metals Cr, Fe and Co too low in energy beside many of their compounds, so this crystal's energy above the hull may be too high."], "values": {"filled_shells": {"Cr 3d": {"electrons_per_atom": 4.7, "centre_eV": -2.92, "lower_mark_eV": -6.0, "upper_mark_eV": -1.1}, "Hf 5d": {"electrons_per_atom": 2.9, "centre_eV": null, "lower_mark_eV": null, "upper_mark_eV": -0.3}, "S 3p": {"electrons_per_atom": 4.7, "centre_eV": -4.61, "lower_mark_eV": -6.5, "upper_mark_eV": -2.7}}, "states_at_the_fermi_level_per_eV_per_atom": 0.4, "mean_states_per_eV_per_atom_in_ranges_from_the_fermi_level": {"−1.5 to 0 eV": 0.23, "−0.3 to 0 eV": 0.43, "0 to 0.3 eV": 0.46, "0 to 1.5 eV": 0.56}, "shares_at_the_fermi_level_percent": {"Cr 3d": 45, "Hf 5d": 27, "S 3p": 19, "the rest": 8}, "states_at_the_fermi_level_per_eV_per_atom_of_its_element": {"Cr 3d": 0.64, "Hf 5d": 0.76, "S 3p": 0.14}}, "structure": {"cell": {"a": 13.25, "b": 3.528, "c": 6.221, "beta": 117.56}, "sites": [["Cr", "4i", 0.263, 0, 0.279], ["Hf", "2a", 0, 0, 0], ["S", "4i", 0.1294, 0, 0.452], ["S", "4i", 0.3646, 0, 0.0258]], "relaxed_in": "r²SCAN", "starting_structure": "a guess, made by putting other elements into another crystal's structure, and relaxing or resizing it with learned potentials"}, "ground_state": {"method": "r²SCAN", "program": "our DFT code", "energy_above_hull_meV_per_atom": 63, "magnetic_order": "ferromagnetic"}, "notes_on_the_results": {"notes": ["Part of Hf 5d lies far down, among the s bands, which pull its lower mark down to −12.1 eV, and can pull its centre too, which comes out at −4.50 eV, so neither is given as a value.", "Within 1.5 eV of the Fermi level the density of states, per eV and atom and averaged over about 0.1 eV, is highest (0.68) at +1.20 eV. Unaveraged, it is under 0.002, as in a gap or a very light band, from about −1.18 to −0.93 eV."]}, "run_times": {"this_property": ["Our DFT code, r²SCAN single point with density of states (7 atoms, 847 k-points, 4,332-point k-mesh for the density of states, spin-polarised): 2.2 min on 16 vCPUs (AMD EPYC)."]}}